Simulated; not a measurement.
{"formula": "TiMnNi2Ir2Al2", "space_group": "P-4m2", "property": "plasma frequency and Fermi velocity", "method": {"name": "r²SCAN", "program": "The DFT code and BoltzTraP2 26.3.1", "known_error": "In our tests on 28 metals, its plasma frequencies missed the measured ones by 13% in the median and were mostly too high, most of all in the magnets Fe and FeSn, at 1.7 and 2.6 times the measured."}, "notes": ["BoltzTraP2 interpolated the bands from 180 irreducible k-points. The sums over the Fermi surface are at 300 K, without spin–orbit coupling. The plasma frequency is Drude's, unscreened. All electrons are taken to have one mean free path λ, which isn't calculated. Correlations that make electrons heavier are left out.", "These are the figures of the magnetic order that is given, and can change much with that order.", "The remaining notes are on the crystal's structure and ground state.", "r²SCAN can give a metal moments that are too large, or that the real one lacks, and can choose the wrong order."], "caution": "The crystal's structure or ground state is in some doubt; see the notes after the results.", "values": {"plasma_frequency_eV": 4.22, "rms_fermi_velocity_1e5_m_per_s": 4.84, "resistivity_times_mean_free_path_1e-16_ohm_m2": 13.9, "lowest_plasma_frequency_eV": 3.5, "highest_plasma_frequency_eV": 5.37, "resistivity_times_mean_free_path_along_best_axis_1e-16_ohm_m2": 8.52, "resistivity_times_mean_free_path_along_worst_axis_1e-16_ohm_m2": 20.2, "spin_polarisation_of_current_percent": 8}, "structure": {"cell": {"a": 4.075, "c": 6.388}, "sites": [["Ti", "1a", 0, 0, 0], ["Mn", "1c", 0.5, 0.5, 0.5], ["Ni", "2g", 0, 0.5, 0.2576], ["Ir", "2g", 0, 0.5, 0.7557], ["Al", "1b", 0.5, 0.5, 0], ["Al", "1d", 0, 0, 0.5]], "relaxed_in": "r²SCAN", "starting_structure": "a calculated one from the Open Quantum Materials Database"}, "ground_state": {"method": "r²SCAN", "program": "dft", "energy_above_hull_meV_per_atom": 33, "magnetic_order": "ferromagnetic", "kind_of_order_is_decided_in_this_method": false}, "notes_on_the_results": {"notes": ["The plasma frequency is 3.50 eV in the ab plane and 5.37 along c, with a root mean square of 4.22.", "The resistivity times λ is 20.2 × 10⁻¹⁶ Ω m² in the ab plane and 8.52 along c, with a harmonic mean of 13.9.", "The mean plasma frequency is 3.10 eV for the majority spin and 2.86 eV for the minority spin, which add in squares. In these sums the two spins have 0.22 and 0.17 states per eV and atom, with root-mean-square velocities of 4.75 and 4.95 × 10⁵ m/s. With one relaxation time, the current's spin polarisation is 8%, in favour of the majority spin.", "The remaining notes are on the crystal's structure and ground state.", "The magnetic order is undecided, since the lowest states are too close to rank with confidence."]}, "run_times": {"this_property": ["r²SCAN single point with band energies, 3 runs (8 atoms, 800 k-points, spin-polarised): from 15 s (bands at 75 k-points) to 30 s (bands at 320 k-points) on 16 vCPUs (AMD EPYC), summing to 65 s.", "BoltzTraP2, band interpolation and Boltzmann transport, 2 runs (8 atoms, 10 bands): 8 s (75 irreducible k-points) and 8 s (180 irreducible k-points) on 4 vCPUs (AMD EPYC).", "Together these used 18 vCPU-minutes."]}}